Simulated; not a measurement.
{"formula": "ScBO3", "space_group": "R-3c", "property": "point defect", "of": {"defect": "Si on B's site"}, "method": {"name": "r²SCAN supercell at one k-point, searched from several starting structures in PBEsol, corrected for its size, and set against HSE06's band edges", "program": "VASP 6.6.1, with our DFT code for the band edges and the permittivity, and pydefect 0.10.1 for the correction", "known_error": "Twenty donors' levels were 0.15 eV from measured ones on average, but the seven deeper than 0.1 eV were 0.4 off and the worst 1.4; formation energies were 0.5 eV off for Schottky and Frenkel pairs, nearly all in halides, and a like calculation of neutral oxygen vacancies was 0.8 eV off."}, "notes": ["Charges from +1 to −1 were calculated, in a supercell of 80 atoms whose images lie 9.5 Å apart. There, at one mean-value k-point, away from Γ, VASP relaxed seven defect structures with PBEsol, and then, with r²SCAN, the best at each charge that the defect held. A relaxation stops, often at its first step in the second functional, once it is predicted to gain under 4 meV more in the first or 8 meV in the second, and that gain is counted. One that runs out of steps may have up to 50 meV left. The size correction (after Kumagai and Oba) uses a static permittivity of 12.6 to 13.4 by axis.", "The remaining notes are on the crystal's structure and ground state.", "The gap in r²SCAN is typically 20 to 30% too narrow, by our tests."], "caution": "Some of these results are doubtful; see the notes after them.", "values": {"host_band_gap_eV": 6.3, "stable_charges": [1, 0, -1], "transition_levels": [{"charges": "+1/0", "above_valence_band_eV": 4.83, "below_conduction_band_eV": 1.46}, {"charges": "0/-1", "above_valence_band_eV": 4.89, "below_conduction_band_eV": 1.41}], "formation_energy_with_fermi_level_at_valence_band_top_eV": {"+1": -1.87, "0": 2.97, "-1": 7.86}, "formation_energy_with_fermi_level_in_mid_gap_eV": 1.28, "growth_for_these_energies": {"favours_the_defect": "most", "chemical_potentials_from_elements_at_0_K_eV": {"Si": -0.52, "B": -0.15}, "in_equilibrium_with": ["solid Sc₂O₃ from the Materials Project", "solid B₆O from the Materials Project", "solid Sc₂Si₂O₇ from the Materials Project"]}, "unpaired_electrons": {"+1": 0, "0": 1, "-1": 0}, "capture_of_a_carrier": {"charge_before": 0, "captures": "hole", "zero_phonon_line_eV": 4.83, "relaxation_energy_eV": 1.61, "mean_phonon_energy_meV": 72, "huang_rhys_factor": 22.3, "classical_barrier_to_nonradiative_capture_eV": 1.6, "emission_peak_if_radiative_eV": 3.22, "emission_width_at_300_K_eV": 0.86}}, "structure": {"cell": {"a": 4.763, "c": 15.302}, "sites": [["Sc", "6b", 0, 0, 0], ["B", "6a", 0, 0, 0.25], ["O", "18e", 0.2893, 0, 0.25]], "relaxed_in": "r²SCAN", "starting_structure": "a measured one from the Crystallography Open Database"}, "ground_state": {"method": "r²SCAN", "program": "our DFT code", "energy_above_hull_meV_per_atom": 0, "magnetic_order": "none"}, "notes_on_the_results": {"notes": ["Aligned by the mean electrostatic potential, HSE06's valence-band top lies 0.82 eV below r²SCAN's, and its conduction-band bottom 0.64 eV above r²SCAN's, whose gap is 4.84 eV with the supercell's settings. Unless it is said below, a deep level stays put while those edges move, so its depth changes by that edge's shift.", "At a charge of +1, it has 3 O at 1.56 Å, where B had 3 O at 1.38 Å. At a charge of 0, with one unpaired electron and 43% of the atoms' spin on one Si, it has 3 O at 1.63 Å, where B had 3 O at 1.38 Å, and lies 0.5 Å off the site. At a charge of −1, it has 3 O at 1.66 Å, where B had 3 O at 1.38 Å, and lies 0.6 Å off the site.", "At a charge of 0 the defect can capture a hole from the valence-band top, which frees 4.83 eV. The atoms then move, by 3.2 amu^½ Å in mass-weighted distance, and give 1.61 eV to phonons, so the emission peaks at 3.22 eV. Of that relaxation, 0.40 eV is the correction for the cell's size, mostly for the ions' polarisation beyond it. The motion and its forces are only those within the cell. By the forces that set off that motion, the phonons' mean energy is 72 meV, and so the Huang–Rhys factor is 22. That makes the band 0.81 eV wide at half its height in the cold, and 0.86 eV at 300 K. The two states' parabolas cross 1.6 eV up, which is the classical barrier to capture without light. Any error in HSE06's gap passes into these energies. Stiff modes rule the phonons' mean energy, so the Huang–Rhys factor is a lower bound. The hole is taken from its band's edge, though by this method it first traps itself in this crystal, by 0.74 eV, which would lower the zero-phonon line by as much. In our tests in GaN, this method's emission peaks were 0.15 to 0.9 eV too low.", "O₂ is taken as no richer than at 1000 K and 1 bar, and all else is at 0 K. With the Fermi level less than 1.87 eV above the valence-band top its energy is below zero, so it would form until it had pushed the Fermi level back.", "The charge 0 is stable by only 0.03 eV, which is within this method's error, so it may not be stable at all. Only the nearest neighbours are listed, so longer bonds may be left out. HSE06 often makes so wide a gap too narrow, by a few tenths of an eV or, in the widest, by over 2 eV, so levels may lie further from one edge or both than is given, and one just inside the true gap may be missed. The edges' error also passes into the formation energies of charged states, and of those with a shallow or localised carrier."]}, "run_times": {"this_property": ["Our DFT code, r²SCAN single point (10 atoms, 108 k-points): 5 s on 4 vCPUs (AMD EPYC).", "Our DFT code, HSE06 single point with band energies (10 atoms, 4×4×4 k-mesh, bands at 1 k-point): 11 s on 16 vCPUs (AMD EPYC).", "Our DFT code, r²SCAN single point with band energies (10 atoms, 196 k-points, bands at 4 k-points): 7 s on 4 vCPUs (AMD EPYC).", "Our DFT code, r²SCAN DFPT Γ-point phonons, permittivity and Born charges with their ground state (10 atoms, 108 k-points, further k-points of its own for the field's response): 11 s on 16 vCPUs (AMD EPYC).", "pydefect, finite-size charge corrections, 8 runs: 3 to 4 s each on 4 vCPUs (Intel Xeon), summing to 27 s.", "Its runs, timed or not, include those on the perfect crystal, and any on an element, but not those behind its hull of competing phases."]}}